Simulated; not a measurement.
{"formula": "SrPdAgSb2", "space_group": "I-4m2", "property": "optical response and colour of a metal", "method": {"name": "r²SCAN+rVV10", "program": "dft", "known_error": "In our tests on 21 metals, its reflectance near 633 nm missed the measured one by 4 percentage points in the median, but by 19 to 28 in copper, TiN and AuAl₂, and in an earlier test by 38 in VN."}, "notes": ["The spectrum is that of independent particles, without local fields or spin–orbit coupling. The free electrons' damping isn't calculated, but taken as 0.1 eV. The transitions between bands are smeared by 0.1 eV, and their lifetimes, which would smooth peaks and dips, are left out.", "r²SCAN+rVV10 puts the filled d bands of Ag too high, so any transitions from them begin too low, in a true metal by some tenths of an eV.", "The lowest plasmon is taken as the first energy at which ε₁ rises through zero with an ε₂ under 2, or under 5 if that zero is sharp. The strongest peak of energy loss can lie far higher. Over 8 eV ε₁ often grazes zero, so the plasmon can be many eV wide, and another zero could have counted. Its energy hasn't been tested against measurement."], "structure": {"cell": {"a": 4.609, "c": 11.522}, "sites": [["Sr", "2a", 0, 0, 0], ["Pd", "2c", 0, 0.5, 0.25], ["Ag", "2d", 0, 0.5, 0.75], ["Sb", "4e", 0, 0, 0.3768]], "relaxed_in": "r²SCAN+rVV10", "starting_structure": "a calculated one from the Alexandria database"}, "values": {"unscreened_plasma_energy_of_free_electrons_eV": 4.16, "polarisation_of_plasmon_and_onset": "none, as they are those of the mean ε", "lowest_plasmon_eV": 12.92, "interband_onset_eV": null, "reflectance_percent": {"450 nm": 47, "550 nm": 43, "633 nm": 44, "650 nm": 44}, "permittivity_at_633_nm": {"ε1": -2.4, "ε2": 12}, "dip_in_reflectance": {"wavelength_nm": 510, "reflectance_percent": 40}, "interband_ε2": {"0.5 eV": 11, "0.75 eV": 13, "1 eV": 13, "1.25 eV": 24, "1.5 eV": 20, "2 eV": 11, "3 eV": 11, "5 eV": 6.8}, "plasmonic_quality_−ε1/ε2_at_633_nm": 0.21, "colour_CIELAB": {"L*": 71, "a*": 4, "b*": -4, "C*": 6}, "sunlight_absorbed_by_an_opaque_piece_percent": 51, "daylight_through_a_10_nm_film_percent": 39, "width_of_hyperbolic_range_eV": 0.0, "absorption_of_a_small_sphere_in_water_um2_per_um3": {"400 to 700 nm": 16, "700 to 1350 nm": 9.2}, "mean_interband_ε2_from_800_to_2500_nm": 17}, "ground_state": {"method": "r²SCAN+rVV10", "program": "dft", "energy_above_hull_meV_per_atom": 68, "magnetic_order": "none"}, "notes_on_the_results": {"notes": ["A reflectance is a flat surface's at normal incidence, and the colour is that of its mirror reflection in daylight. They and ε are means over polarisations. The film is free-standing, and the sunlight is AM1.5G. The sphere is far smaller than the wavelength, and a value for a range is a mean over photon energy. The dip is the lowest clear local minimum from 390 to 750 nm, and its place is only rough.", "The crystal is so anisotropic that the film is calculated from the whole tensor of ε, and not from its mean. The film's value is the daylight that passes through flat grains which are much wider than the wavelength, averaged over all their orientations, for unpolarised light that falls face on. A single crystal 10 nm thick would pass 37 to 49%, depending on its orientation. A film whose grains are far smaller than its thickness would pass 39%, by Bruggeman's effective medium. We haven't tested either model of the grains against a measured film, and grains of a size between them can give a value outside both.", "The mean ε₁ first rises through zero at 0.92 eV, but with an ε₂ of 15 that is too damped to count as a plasmon. The lowest zero that is sharp, or has little loss, is the plasmon at 12.92 eV.", "Up to 8 eV, the mean ε₂ of the transitions between bands has local peaks of 25 at 1.3 eV and 12 at 2.9 eV. It is already over 1 at 0.3 eV, the lowest energy that is looked at, so no onset is given. A clear window, in which it stays under 1 just above the plasmon, is looked for only where the plasmon lies under 5 eV.", "At 633 nm, by axis, ε is 5.0 + 7.2i across c and −17 + 20i along c. Depending on the polarisation, it reflects 30% across c and 73% along c, a contrast of 43 points.", "Between 0.5 and 5 eV, a small sphere of it in water absorbs with its most prominent peak at 1.08 eV, where its cross-section for each volume is 10 μm² per μm³ and ε is −2.3 + 7.7i for the polarisation that absorbs most. By 5 eV that cross-section has risen further, to 71. The sphere's plasmon needs ε₁ near −3.5 and a small ε₂.", "From 1.36 eV to 3.50 eV, ε₁ is negative for one polarisation and positive for another, and that is the widest of several such stretches. But to count as hyperbolic it has to be larger in size than ε₂ in both, and no such range is 0.05 eV wide. Within that stretch it comes nearest at 2.17 eV, where ε is 6.5 + 6.5i across c and −12 + 13i along c."]}, "run_times": {"this_property": ["r²SCAN+rVV10 single point with independent-particle optics (5 atoms, 512 k-points, 84 bands, k·p interpolation between the k-points): 87 s on 4 vCPUs (Intel Xeon)."]}}